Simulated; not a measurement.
{"formula": "NaZnPO4", "space_group": "P2_1/c", "property": "point defect", "of": {"defect": "interstitial Na"}, "method": {"name": "DD-RSH-CAM supercell at one k-point, with the atoms held where r²SCAN left them after a search in PBEsol, and corrected for its size", "program": "VASP 6.6.1, with our DFT code for the band gap and the permittivities, and pydefect 0.10.1 for the correction"}, "notes": ["Charges from +1 to −1 were calculated, in a supercell of 112 atoms whose images lie 12.4 Å apart. There, at one mean-value k-point, away from Γ, VASP relaxed six defect structures with PBEsol, and then, with r²SCAN, the best at each charge that the defect held. A relaxation stops, often at its first step in the second functional, once it is predicted to gain under 4 meV more in the first or 8 meV in the second, and that gain is counted. One that runs out of steps may have up to 50 meV left. The size correction (after Kumagai and Oba) uses a static permittivity of 4.7 to 5.8 by axis.", "Only its likeliest places were calculated, so a lower one may have been missed. Only the nearest neighbours are listed, so longer bonds may be left out.", "In our tests on nine oxides of Zn, Cd or main-group metals, DD-RSH-CAM's gap was always wider than the measured one, by 0.7 eV on average. So this gap may be too wide, and levels may lie nearer one edge or both than is given.", "The remaining notes are on the crystal's structure and ground state.", "The gap in r²SCAN is typically 20 to 30% too narrow, by our tests."], "caution": "Some of these results are doubtful; see the notes after them.", "values": {"host_band_gap_eV": 9.01, "stable_charges": [1, 0], "further_charges_may_be_stable": true, "transition_levels": [{"charges": "+1/0", "above_valence_band_eV": 8.48, "below_conduction_band_eV": 0.52}]}, "structure": {"cell": {"a": 5.201, "b": 9.957, "c": 8.991, "beta": 124.95}, "sites": [["Na", "4e", 0.2007, 0.1164, 0.4841], ["Zn", "4e", 0.3019, 0.6699, 0.5068], ["P", "4e", 0.4202, 0.0983, 0.2195], ["O", "4e", 0.1126, 0.1265, 0.202], ["O", "4e", 0.3055, 0.6441, 0.087], ["O", "4e", 0.4164, 0.1745, 0.0701], ["O", "4e", 0.4724, 0.553, 0.714]], "relaxed_in": "r²SCAN", "starting_structure": "a calculated one from the Materials Project"}, "ground_state": {"method": "r²SCAN", "program": "our DFT code", "energy_above_hull_meV_per_atom": 0, "magnetic_order": "none"}, "notes_on_the_results": {"notes": ["VASP then ran DD-RSH-CAM on two of the defect's structures and on the perfect cell, with the atoms held. Those are the states that were stable in r²SCAN or might become so, and the hybrid hasn't tested any other charge. The valence-band top is the perfect cell's highest level, moved by r²SCAN's step from its k-point to the true top, and the gap of 9.0 eV is DD-RSH-CAM's by our DFT code. DD-RSH-CAM's share of exact exchange falls from 100% at short range to 42% at long range, which is the inverse of the crystal's electronic permittivity, and is half way between at 0.4 Å.", "As the Fermi level rises through the gap, the defect's charge goes from +1 to 0. (+1/0) lies 8.48 eV above the valence-band top and 0.52 eV below the conduction-band bottom. No negative state was found to be stable in the gap (but no starting structure put a second electron into the first one's distortion).", "Counting from the valence-band top, the study from r²SCAN's energies, in HSE06's gap of 5.9 eV, has (+1/0) at 5.09 eV. That puts (+1/0) 0.78 eV below HSE06's conduction-band bottom. That study's energy at a charge of 0 isn't plain r²SCAN's, whose self-interaction tends to spread a carrier. The trapped electron's energy is taken from its orbital, as calculated in the same structure without that carrier.", "At a charge of +1, it has 6 O at 2.33 to 2.51 Å. At a charge of 0, with one unpaired electron and 56% of the atoms' spin on one Zn, it has 7 O at 2.34 to 2.79 Å.", "With self-interaction taken out, the study in r²SCAN traps an electron 0.78 eV from the conduction-band bottom, at a charge of 0. Methods can differ by half an eV or more on such a carrier, even on one structure.", "Another form of this crystal is 1 meV per atom lower, so this one may be unstable to a distortion that this supercell can't hold."], "on_the_method": {"known_error": "This sort of defect wasn't checked systematically, but donors' levels deeper than 0.1 eV were 0.4 eV from measured ones on average, and anion vacancies' 0.2 eV."}}, "run_times": {"this_property": ["Our DFT code, r²SCAN DFPT permittivity and Born charges with their ground state (28 atoms, 24 k-points, further k-points of its own for the field's response): 23 s on 16 vCPUs (AMD EPYC).", "Our DFT code, RPA@r²SCAN dielectric matrix at one q-point with its ground state (28 atoms, 2 k-points, 1,592 empty bands, 150 eV screening cutoff): 53 s on 16 vCPUs (Intel Xeon).", "Our DFT code, DD-RSH-CAM single point (28 atoms, 12 k-points): 89 s on 16 vCPUs (Intel Xeon).", "Our DFT code, DD-RSH-CAM's screened stand-in single point with band energies (28 atoms, 12 k-points, bands at 2 k-points): 89 s on 16 vCPUs (AMD EPYC).", "Our DFT code, r²SCAN single point (28 atoms, 24 k-points): 13 s on 4 vCPUs (AMD EPYC).", "Our DFT code, HSE06 single point with band energies (28 atoms, 12 k-points, bands at 2 k-points): 97 s on 16 vCPUs (AMD EPYC).", "Our DFT code, r²SCAN single point with band energies (28 atoms, 72 k-points, bands at 4 k-points): 10 s on 16 vCPUs (AMD EPYC).", "Our DFT code, r²SCAN DFPT Γ-point phonons, permittivity and Born charges with their ground state (28 atoms, 24 k-points, further k-points of its own for the field's response): 45 s on 16 vCPUs (AMD EPYC).", "pydefect, finite-size charge corrections, 14 runs: 2 to 4 s each on 4 vCPUs (AMD EPYC), summing to 37 s.", "Its runs, timed or not, include those on the perfect crystal, and the semilocal search for the defect's structures."]}}